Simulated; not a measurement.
{"material": "amorphous SiO₂/largely crystalline HfO₂ with an oxide layer of 50% U and 50% Zr", "family": "dipole layers between amorphous silica and largely crystalline hafnia", "design": {"dopant": "U", "codopant": "Zr", "share": 50}, "added_cations_1e14_per_cm2": {"U": 3.63, "Zr": 3.63}, "method": "Learned potentials made this structure. NEP89 quenched the two films, and PET-MAD relaxed them, and then, with every mass set to 25 u, melted the middle of the stack at 5000 K, held it at 3200 K for 4.5 ps, cooled it to 1400 K in 9 ps and then to 100 K, and relaxed it. r²SCAN at 500 eV (PAW, Γ point, dipole correction) then relaxed it for up to 12 steps, towards 0.12 eV/Å. Atoms tagged 0 stayed where the potentials put them, and those tagged 2 moved as one body. The undoped stacks' and crystalline oxides' values were calculated beforehand in the DFT code, with the same PAW files. A threshold shift is the vacuum step of a blank, which is the same stack with a layer of HfO₂, less this stack's.", "check_against_measurements": "This method missed its check: for six elements, differences between mean shifts were 0.32 V off, where 0.25 was allowed and predicting no change gives 0.44. That supports a large change's direction, and not its size. The other quantities are unchecked. No measured shift was compared for U. No measured shift was compared for Zr.", "limits": "There is no silicon channel, gate metal or fixed charge, and the layer was put at the interface by hand. The potentials have no explicit long-range electrostatics. PET-MAD's energies favour large dipoles more than r²SCAN's do, so it probably exaggerates differences between layers. The slab's free faces can set its gap. The melt's height is fixed by an assumed volume for each oxide, which the added thickness mostly repeats.", "note": "This is one small glass. Its step scatters from glass to glass by 0.6 to 1.2 V, depending on the layer, so only the mean of many is a prediction. A state's shares are as the DFT code divides it among the atoms, and another division would give other shares.", "zero_of_the_shifts": "The blank only adds HfO₂ to HfO₂, which should shift nothing, yet its vacuum step lies 0.26 ± 0.05 V from that of the stack with no layer, for an unknown cause. So the zero of these shifts is unsure by about that much, and those from the blank were mostly more negative than the measured ones. This layer's mean shift is negative from the blank and positive from the stack with no layer, so the calculation doesn't show which way it moves a threshold.", "threshold_shift_of_all_cells_V": {"mean": -0.184, "standard_error": 0.067, "cells": 123, "mean_from_the_stack_with_no_layer": 0.084}, "r2SCAN": {"vacuum_step_hafnia_less_silica_eV": -2.656, "slab_gap_eV": 1.048, "highest_filled_state_shares": {"O": 0.93, "Si": 0.02, "Hf": 0.01, "U": 0.04, "Zr": 0.01}, "lowest_empty_state_shares": {"O": 0.14, "Si": 0.0, "Hf": 0.01, "U": 0.86, "Zr": 0.0}, "threshold_shift_V": 0.976, "largest_force_left_eV_per_angstrom": 0.834, "dopants": {"U": {"effective_coordination_number": 5.04, "oxygen_bond_angstrom": 2.068, "share_of_its_oxygens_on_Si": 0.1, "share_of_its_oxygens_on_Hf": 0.65}, "Zr": {"effective_coordination_number": 5.52, "oxygen_bond_angstrom": 2.11, "share_of_its_oxygens_on_Si": 0.21, "share_of_its_oxygens_on_Hf": 0.68}}, "Si_O_Si_bridges": 44, "oxygens_on_one_Si": 8, "O_O_bonds": 0}, "structure_from_the_learned_potentials": {"cell_angstrom": [10.5, 10.5, 30.0], "elements": "O O Si O O Si O Si Si O O O Si O O O O O O O O O O Si O O O O O Si Si O Si Si O O O O Si O O O O Si Si O Si Si Si O O Si Si O Si O O O Si O O O Si O Si O O Si O O O Si O O Hf O O O Hf O Hf O O O O O O Hf O O Hf O O O O O Hf O Hf O Hf O Hf O Hf Hf O Hf Hf Hf O Hf O O Hf O O Hf O Hf O Hf O O O O O O O O Hf Hf O Hf O O O O Hf O Hf O O O U O U O O O O Zr O Zr O O O O O O O O O O U U O O Zr O O Zr", "tags": "1011100100000111101111000110011001011110001000101000001011010010000110101212212112111221121111211222112222122221212121221122122111121112222112121111111111111111111111111111", "positions_angstrom": [[6.296, 7.024, 10.984], [4.267, 9.809, 8.771], [2.944, 2.719, 10.422], [3.752, 3.352, 16.601], [1.953, 2.627, 11.675], [1.011, 0.326, 6.724], [6.202, 9.382, 6.851], [9.14, 9.971, 12.046], [4.406, 6.244, 7.193], [1.91, 1.123, 5.622], [3.037, 5.492, 7.583], [6.726, 3.792, 5.163], [10.164, 8.204, 6.611], [1.162, 6.551, 9.991], [4.044, 9.458, 16.015], [0.096, 9.282, 11.999], [9.821, 3.356, 11.129], [7.624, 4.59, 7.581], [2.255, 9.363, 10.487], [2.938, 3.057, 18.902], [4.505, 2.902, 10.887], [2.932, 1.275, 9.77], [8.337, 10.475, 7.841], [10.288, 6.881, 9.153], [7.386, 8.302, 8.89], [2.297, 3.85, 9.404], [7.992, 8.972, 11.47], [5.408, 3.419, 7.445], [9.9, 5.67, 8.147], [1.699, 9.085, 12.003], [4.831, 2.73, 15.555], [10.489, 1.35, 7.429], [3.357, 1.663, 6.149], [1.982, 6.199, 11.387], [8.288, 2.269, 6.51], [1.186, 4.979, 12.144], [3.645, 6.001, 11.205], [0.108, 2.618, 13.465], [7.643, 7.784, 10.415], [9.252, 4.658, 5.659], [2.946, 2.609, 7.43], [0.332, 9.541, 5.998], [5.03, 6.807, 13.379], [2.288, 4.052, 7.759], [7.985, 3.82, 6.191], [8.599, 2.178, 9.145], [8.699, 2.233, 10.768], [4.647, 9.438, 7.23], [2.803, 10.278, 9.292], [0.233, 6.815, 5.976], [1.908, 10.267, 7.948], [6.268, 4.406, 8.434], [8.918, 1.454, 7.748], [4.84, 5.424, 5.827], [5.995, 3.435, 11.229], [10.433, 8.205, 8.225], [1.919, 7.515, 12.329], [6.636, 4.028, 9.883], [7.622, 9.087, 7.505], [9.043, 6.946, 10.226], [4.16, 0.255, 6.377], [5.475, 5.844, 8.401], [0.611, 3.416, 12.166], [4.175, 7.852, 6.983], [10.364, 5.351, 6.615], [8.543, 8.26, 6.452], [1.026, 4.237, 6.757], [5.161, 6.205, 11.874], [7.524, 5.744, 15.471], [4.233, 2.712, 5.233], [9.244, 0.762, 11.093], [5.255, 3.833, 5.848], [8.635, 10.007, 19.912], [6.661, 0.841, 24.777], [6.708, 2.762, 20.716], [6.664, 4.34, 24.786], [1.41, 0.839, 24.777], [0.438, 0.855, 21.005], [2.706, 9.581, 24.408], [8.196, 6.059, 19.378], [6.64, 6.128, 20.737], [9.431, 2.588, 23.017], [5.83, 0.767, 20.883], [5.386, 6.185, 19.115], [1.652, 1.858, 15.386], [9.103, 7.84, 24.829], [6.709, 6.087, 22.825], [9.352, 4.268, 19.559], [10.446, 1.34, 17.269], [6.706, 9.59, 22.819], [1.737, 6.056, 20.709], [8.412, 2.273, 19.617], [2.96, 1.003, 20.589], [0.504, 9.468, 19.094], [6.71, 2.597, 22.823], [6.156, 2.102, 16.32], [1.808, 2.835, 20.706], [1.458, 6.085, 22.825], [2.708, 2.584, 24.411], [6.662, 7.842, 24.778], [6.806, 9.303, 20.596], [8.705, 4.284, 17.605], [7.957, 9.587, 24.403], [4.178, 9.583, 23.017], [0.044, 0.838, 23.303], [7.958, 2.586, 24.407], [5.811, 10.442, 18.034], [7.958, 6.087, 24.41], [2.707, 6.082, 24.412], [0.043, 7.837, 23.304], [3.851, 7.834, 24.835], [7.472, 3.793, 16.16], [3.856, 4.333, 24.837], [8.687, 2.487, 15.186], [5.292, 7.835, 23.307], [0.293, 7.908, 21.138], [4.18, 6.085, 23.024], [1.637, 2.688, 17.218], [1.41, 7.834, 24.78], [0.047, 4.338, 23.307], [2.8, 7.824, 21.003], [9.868, 0.928, 19.18], [9.102, 0.835, 24.828], [9.429, 9.589, 23.012], [8.845, 0.028, 13.526], [3.85, 0.829, 24.83], [1.46, 2.594, 22.824], [2.641, 6.207, 18.707], [2.854, 4.491, 20.954], [5.542, 4.366, 21.235], [9.314, 7.978, 19.567], [5.297, 4.337, 23.311], [5.527, 7.866, 21.216], [4.246, 4.762, 18.218], [4.271, 1.488, 14.698], [4.183, 2.587, 23.024], [1.456, 9.586, 22.821], [9.106, 4.336, 24.831], [5.292, 0.835, 23.305], [1.927, 7.897, 16.748], [0.845, 6.38, 17.424], [1.413, 4.337, 24.785], [7.237, 8.269, 18.809], [9.43, 6.088, 23.021], [1.87, 9.486, 20.608], [1.074, 4.552, 16.8], [6.259, 10.104, 16.002], [5.815, 4.725, 12.169], [5.55, 3.987, 14.793], [6.085, 4.818, 17.264], [0.615, 10.098, 15.019], [3.738, 7.946, 17.415], [7.983, 4.329, 21.0], [5.494, 6.045, 15.144], [7.239, 2.422, 11.567], [8.071, 7.796, 21.184], [6.225, 9.743, 14.243], [8.136, 10.403, 16.3], [5.955, 7.712, 16.463], [9.448, 7.294, 17.48], [3.492, 9.425, 19.062], [0.188, 6.047, 19.331], [3.959, 6.07, 16.52], [2.479, 9.992, 13.092], [9.963, 1.082, 14.992], [4.285, 1.076, 18.896], [0.464, 2.829, 19.153], [0.294, 4.322, 21.196], [2.735, 0.189, 14.929], [5.459, 2.79, 19.075], [2.956, 0.927, 17.461], [7.414, 6.61, 17.539]]}, "structure_after_r2SCAN": {"cell_angstrom": [10.5, 10.5, 30.0], "elements": "O O Si O O Si O Si Si O O O Si O O O O O O O O O O Si O O O O O Si Si O Si Si O O O O Si O O O O Si Si O Si Si Si O O Si Si O Si O O O Si O O O Si O Si O O Si O O O Si O O Hf O O O Hf O Hf O O O O O O Hf O O Hf O O O O O Hf O Hf O Hf O Hf O Hf Hf O Hf Hf Hf O Hf O O Hf O O Hf O Hf O Hf O O O O O O O O Hf Hf O Hf O O O O Hf O Hf O O O U O U O O O O Zr O Zr O O O O O O O O O O U U O O Zr O O Zr", "tags": "1011100100000111101111000110011001011110001000101000001011010010000110101212212112111221121111211222112222122221212121221122122111121112222112121111111111111111111111111111", "positions_angstrom": [[6.323, 7.047, 10.943], [4.267, 9.809, 8.771], [2.931, 2.729, 10.434], [3.593, 3.538, 16.496], [1.898, 2.649, 11.664], [1.011, 0.326, 6.724], [6.202, 9.382, 6.851], [9.167, 10.007, 12.032], [4.406, 6.244, 7.193], [1.91, 1.123, 5.622], [3.037, 5.492, 7.583], [6.726, 3.792, 5.163], [10.164, 8.204, 6.611], [1.182, 6.606, 9.961], [4.225, 9.832, 16.28], [0.102, 9.272, 12.013], [9.802, 3.44, 11.045], [7.624, 4.59, 7.581], [2.293, 9.444, 10.564], [2.665, 3.387, 18.701], [4.479, 2.906, 10.954], [2.946, 1.301, 9.76], [8.337, 10.475, 7.841], [10.288, 6.881, 9.153], [7.386, 8.302, 8.89], [2.298, 3.858, 9.41], [8.014, 9.019, 11.444], [5.408, 3.419, 7.445], [9.9, 5.67, 8.147], [1.713, 9.117, 12.061], [4.657, 2.794, 15.51], [10.489, 1.35, 7.429], [3.357, 1.663, 6.149], [1.997, 6.254, 11.337], [8.288, 2.269, 6.51], [1.204, 5.033, 12.093], [3.642, 6.032, 11.087], [-0.03, 2.78, 13.391], [7.674, 7.811, 10.403], [9.252, 4.658, 5.659], [2.946, 2.609, 7.43], [0.332, 9.541, 5.998], [4.934, 6.912, 13.219], [2.288, 4.052, 7.759], [7.985, 3.82, 6.191], [8.599, 2.178, 9.145], [8.697, 2.275, 10.758], [4.647, 9.438, 7.23], [2.81, 10.297, 9.298], [0.233, 6.815, 5.976], [1.908, 10.267, 7.948], [6.268, 4.406, 8.434], [8.918, 1.454, 7.748], [4.84, 5.424, 5.827], [5.975, 3.451, 11.246], [10.433, 8.205, 8.225], [1.973, 7.536, 12.335], [6.601, 4.018, 9.888], [7.622, 9.087, 7.505], [9.061, 6.954, 10.242], [4.16, 0.255, 6.377], [5.475, 5.844, 8.401], [0.578, 3.502, 12.085], [4.175, 7.852, 6.983], [10.364, 5.351, 6.615], [8.543, 8.26, 6.452], [1.026, 4.237, 6.757], [5.143, 6.254, 11.754], [7.351, 5.762, 15.169], [4.233, 2.712, 5.233], [9.296, 0.831, 11.13], [5.255, 3.833, 5.848], [8.281, 10.512, 19.613], [6.335, 1.413, 24.482], [6.433, 3.33, 20.457], [6.338, 4.912, 24.492], [1.084, 1.411, 24.483], [0.055, 1.382, 20.704], [2.379, 10.153, 24.114], [7.923, 6.567, 18.981], [6.357, 6.702, 20.391], [9.105, 3.16, 22.723], [5.477, 1.394, 20.811], [4.989, 6.776, 18.813], [1.52, 2.069, 15.236], [8.776, 8.412, 24.535], [6.383, 6.659, 22.531], [9.112, 4.818, 19.281], [10.229, 1.93, 17.006], [6.38, 10.162, 22.525], [1.487, 6.51, 20.439], [8.085, 2.826, 19.294], [2.622, 1.44, 20.413], [0.168, 10.008, 18.745], [6.384, 3.169, 22.529], [5.886, 2.158, 16.445], [1.486, 3.286, 20.438], [1.132, 6.657, 22.531], [2.382, 3.156, 24.117], [6.336, 8.414, 24.484], [6.473, 9.969, 20.406], [8.589, 4.774, 17.289], [7.631, 10.159, 24.109], [3.852, 10.155, 22.723], [-0.282, 1.41, 23.009], [7.632, 3.158, 24.113], [5.657, 10.66, 18.527], [7.632, 6.659, 24.116], [2.38, 6.654, 24.118], [-0.283, 8.409, 23.01], [3.525, 8.406, 24.541], [7.278, 3.894, 16.054], [3.53, 4.905, 24.543], [8.392, 2.689, 14.966], [4.966, 8.407, 23.013], [-0.049, 8.525, 20.829], [3.854, 6.657, 22.73], [1.443, 3.093, 16.944], [1.083, 8.406, 24.486], [-0.28, 4.91, 23.013], [2.457, 8.317, 20.795], [9.513, 1.441, 18.847], [8.776, 1.407, 24.534], [9.103, 10.161, 22.718], [8.872, 0.048, 13.528], [3.524, 1.401, 24.536], [1.134, 3.166, 22.53], [2.458, 6.566, 18.504], [2.552, 4.925, 20.72], [5.242, 4.949, 20.884], [9.033, 8.513, 19.141], [4.971, 4.909, 23.017], [5.248, 8.444, 20.896], [4.109, 5.016, 18.084], [4.036, 1.615, 14.649], [3.856, 3.159, 22.73], [1.13, 10.158, 22.527], [8.779, 4.908, 24.537], [4.965, 1.407, 23.011], [2.046, 8.335, 16.53], [0.838, 6.87, 17.138], [1.087, 4.909, 24.491], [7.221, 8.735, 18.056], [9.104, 6.66, 22.727], [1.534, 9.98, 20.335], [1.005, 4.996, 16.621], [6.414, 10.278, 16.398], [5.772, 4.78, 12.147], [5.476, 3.997, 14.764], [5.983, 5.062, 17.243], [0.484, 10.327, 15.147], [3.862, 8.067, 17.327], [7.697, 4.915, 20.694], [5.315, 6.107, 14.956], [7.247, 2.468, 11.586], [7.73, 8.316, 20.695], [6.436, 10.26, 14.601], [8.264, 10.894, 16.6], [5.845, 7.749, 16.128], [9.423, 7.671, 17.027], [3.166, 9.929, 18.985], [-0.028, 6.609, 19.031], [3.79, 6.21, 16.343], [2.415, 9.958, 13.266], [9.825, 1.327, 14.89], [3.974, 1.488, 18.697], [0.164, 3.339, 18.896], [-0.004, 4.875, 20.913], [2.582, 0.261, 15.086], [5.135, 3.203, 18.896], [2.615, 1.211, 17.318], [7.546, 6.811, 17.01]]}, "run_times": ["melt and quench of 2 cells with the learned potential PET-MAD, 64 runs (172 atoms): 4,223 to 6,069 s each on 4 vCPUs (AMD EPYC).", "r²SCAN relaxation, 127 runs (172 atoms): 439 to 5,403 s each on 16 vCPUs (AMD EPYC, Intel Xeon).", "HSE06 single point, 4 runs (172 atoms): 706 to 1,193 s each on 16 vCPUs (AMD EPYC, Intel Xeon)."]}